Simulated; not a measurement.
{"formula": "WSe2", "space_group": "P6_3/mmc", "property": "the gap and the moments in a hybrid functional", "method": {"name": "a hybrid functional, starting from the crystal as relaxed in r²SCAN+rVV10", "program": "dft", "settings": {"hybrid": "r2SCAN0"}, "run_in": "r²SCAN0", "as_run": ["The DFT code calculated the crystal as relaxed in r²SCAN+rVV10, with no atom moved, in r²SCAN0, which has 25% exact exchange at every range, with the rest of exchange and correlation from r²SCAN."], "in_general": "Bands and any moments are made self-consistent in the hybrid from the ground state's magnetic order, with atoms held and without spin–orbit coupling. The less a crystal screens, the more exact exchange it needs. In our tests against 125 nonmagnetic solids' measured gaps, HSE06 was mostly nearer where PBE0 gave under 5 eV, which averaged 0.5 too wide. PBE0 was nearer above. Beyond 6.5 eV both fell short. The DFT code gives the levels and the moments, and our own scripts find the band edges among them."}, "notes": ["The DFT code calculated the crystal as relaxed in r²SCAN+rVV10, with no atom moved, in r²SCAN0, which has 25% exact exchange at every range, with the rest of exchange and correlation from r²SCAN."], "structure": {"cell": {"a": 3.3, "c": 13.149}, "sites": [["W", "2c", "1/3", "2/3", 0.25], ["Se", "4f", "1/3", "2/3", 0.6233]], "relaxed_in": "r²SCAN+rVV10", "starting_structure": "a measured one from the Crystallography Open Database"}, "values": {"band_gap_by_r²SCAN0_in_eV": 2.25}, "notes_on_the_results": {"notes": ["Band gap (r²SCAN0): 2.25 eV, indirect, from Γ to a point near k = (0.18, 0.18, 0). The least direct gap is 2.61 eV, at K. r²SCAN+rVV10's own gap is 1.12 eV, and its least direct gap is 1.61 eV. Here k is in the reciprocal axes of the conventional cell."]}, "run_times": {"this_calculation": ["r²SCAN0 single point with band energies (6 atoms, 128 k-points, bands at 3 k-points): 18 s on 16 vCPUs (Intel Xeon)."]}}